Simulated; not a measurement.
{"formula": "MnP4O12", "space_group": "C2/c", "property": "orbital make-up of the electronic states", "method": {"name": "r²SCAN+U (U = 1.7 eV on Mn), with Löwdin's projections of the states", "program": "our DFT code", "known_error": "In our tests on eleven compounds of Cr to Ni, VASP's U, which acts on other orbitals than our DFT code's, gave the d states 1 to 9 points more of the valence edge, in one made the lowest empty state another band's, and moved the d states' centre up by up to 0.4 eV and the anion's p down by up to 0.6 in the five where those were compared, while another choice of orbitals often changes a share by 10 to 60% of itself."}, "notes": ["Our DFT code projects the states on free atoms' orbitals, made orthogonal by Löwdin's method, and our own script averages over energy, so counts and shares are approximate.", "A shell's centre is the mean energy of the middle 80% of its filled states, over all its element's atoms, and its marks are the means around their 10% and 90% points. Its count includes its share of the bonds, so a formally empty shell has one too.", "Energies are from the valence-band top, and states are counted down to −12 eV. A shell may have gaps between its marks, so its centre is a mean and needn't be a level. Weight in a distant band can pull a mark far out, and the centre too.", "The U lowers the filled states of the shell that it acts on and raises the empty ones, so these figures depend on its size.", "The shares of the highest filled and the lowest empty state are means over any states that are degenerate with them. Those within 0.3 eV can differ, since a flatter band nearby can outweigh that state.", "The rest of the states lies in shells that aren't named, such as most elements' outer s, or in no orbital, as between the atoms. Most metals' empty p shells aren't projected on, so their neighbours' counts and shares take in part of that weight.", "The remaining notes are on the crystal's structure and ground state.", "In our tests on oxides, the gap in r²SCAN with a U missed measured ones by 0.5 eV on average, and was about as often too wide as too narrow.", "r²SCAN+U can choose the wrong magnetic order, or give one to a crystal that really has none."], "caution": "Some of these results are doubtful; see the notes after them.", "values": {"filled_shells": {"Mn 3d": {"electrons_per_atom": 4.7, "centre_eV": -5.23, "lower_mark_eV": -7.5, "upper_mark_eV": -2.3}, "P 3p": {"electrons_per_atom": 1.1, "centre_eV": -6.58, "lower_mark_eV": -10.8, "upper_mark_eV": -1.9}, "O 2p": {"electrons_per_atom": 5.0, "centre_eV": -3.89, "lower_mark_eV": -8.5, "upper_mark_eV": -1.1}}, "shares_within_0.3_eV_of_the_valence_band_top_percent": {"O 2p": 90, "P 3p": 5, "Mn 3d": 1, "the rest": 4}, "shares_within_0.3_eV_of_the_conduction_band_bottom_percent": {"Mn 3d": 57, "O 2p": 31, "P 3p": 2, "the rest": 10}, "shares_of_the_highest_filled_state_percent": {"O 2p": 90, "P 3p": 5, "Mn 3d": 1, "the rest": 4}, "shares_of_the_lowest_empty_state_percent": {"Mn 3d": 59, "O 2p": 26, "P 3p": 3, "the rest": 12}}, "structure": {"cell": {"a": 11.639, "b": 8.092, "c": 9.482, "beta": 116.45}, "sites": [["Mn", "4c", 0.25, 0.25, 0], ["P", "8f", 0.0031, 0.2424, 0.4695], ["P", "8f", 0.1863, 0.0069, 0.6976], ["O", "8f", 0.0253, 0.3922, 0.4035], ["O", "8f", 0.0647, 0.1003, 0.1654], ["O", "8f", 0.0726, 0.2315, 0.9328], ["O", "8f", 0.1387, 0.1536, 0.5765], ["O", "8f", 0.2192, 0.4035, 0.8342], ["O", "8f", 0.2412, 0.0715, 0.8631]], "relaxed_in": "r²SCAN+U (U = 1.7 eV on Mn)", "starting_structure": "a calculated one from the Alexandria database"}, "ground_state": {"method": "r²SCAN+U", "program": "our DFT code", "energy_above_hull_meV_per_atom": 65, "magnetic_order": "antiferromagnetic"}, "notes_on_the_results": {"notes": ["What a shell has below the lowest energy that is counted, as in the 2s bands of N, O and F, is left out, so its count can be short. That limit may run through a band here, so the marks and centres of P 3p may depend on it.", "The remaining notes are on the crystal's structure and ground state.", "The crystal's relaxation began in space group P-1 with 34 atoms in the primitive cell, and ended within 0.03 Å of the higher symmetry of space group C2/c.", "Another structure of this formula, one from the Materials Project in space group Pbcn, lies 33 meV per atom below the crystal."]}, "run_times": {"this_property": ["Our DFT code, r²SCAN+U single point with density of states (34 atoms, 100 k-points, 567-point k-mesh for the density of states, spin-polarised): 7.5 min on 16 vCPUs (Intel Xeon)."]}}